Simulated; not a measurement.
{"title": "Selective deposition: HfCl₄ [hafnium tetrachloride] on a layer of the inhibitor Hacac [acetylacetone (enol)] on bare Ru(0001)", "layer": {"each_molecule_binds_by": "Hacac → C₅H₇O₂* + ½ H₂", "molecules_in_the_full_cell": 4, "molecules_per_nm2": 2.5, "note": "The layer is taken as given here, whether or not it would form and last at a process's temperature."}, "notation": "A star marks what is bound to the surface, and an inhibitor's group is written as its formula in square brackets.", "series": [{"series": "Selective deposition: HfCl₄ [hafnium tetrachloride] on a layer of Hacac [acetylacetone (enol)] on each surface", "what_changes": "the surface"}, {"series": "Selective deposition: each precursor on a layer of Hacac [acetylacetone (enol)] on bare Ru(0001)", "what_changes": "the precursor"}, {"series": "Selective deposition: HfCl₄ [hafnium tetrachloride] on a layer of each inhibitor on bare Ru(0001)", "what_changes": "the inhibitor"}], "method": {"slab": "The slab was cut from the bulk crystal, with 4 atomic layers. The lowest 2 are held at the bulk's places. Its pattern was then repeated in a wider cell. Learned potentials proposed the layer's packing. For this record DFT relaxed all but the 50 held atoms of the slab's 156 (Ru₁₀₀C₂₀H₂₈O₈), in a periodic cell of 13.49 by 13.49 Å at 120° (1.57 nm²) that is 25 Å high. Those atoms and that height are the full layer's.", "dft": "Plane-wave PAW DFT, with a cutoff of 540 eV (around which the plane waves fade out), a 2×2 mesh of k-points shifted from Γ by 0.5 and 0.5 of a step, Gaussian smearing of 0.2 eV and a dipole correction. Each gas is one molecule in a box, at the same cutoff. Structures were converged on r²SCAN+rVV10's own forces, to 0.05 eV/Å, or at worst 0.1, unless a doubt says otherwise, by our optimiser, in which a learned potential only chooses the next point. Each energy is then a single point with a search for lower electronic states, magnetic ones included. The values in optB88-vdW and rev-vdW-DF2 are such single points on r²SCAN+rVV10's structures, and not those methods' own minima or saddles.", "search": "The structures were proposed by the potential PET-MAD (PET-MAD-S 1.6, learned from r²SCAN without spin), with D3(BJ) added. For binding, the whole precursor was dropped on the layer from up to 32 starts, and the lowest were briefly annealed with the layer. A reaction's own start counts as bound too, unless the potential's way in to it has a hump that would hinder it. A lower start behind such a hump is noted, or listed as a reaction if it binds by over 1.8 eV. Each search's energies count from the lowest, in DFT, of a few forms of the layer alone, among them any lower one that it had itself made. These reactions were searched, unless a note says otherwise: the sort that is fastest on the clean face and up to two others, at the roomiest places that the layer leaves, and the likeliest of a few sorts of attack on the inhibitor. For each, the precursor was lowered into the layer from up to 32 starts, held with its bonds half made, and annealed. The lowest structures were climbed to saddles, or scanned along those bonds. Where the top was low, the precursor was also drawn back out by stages, to look for a higher point on its way in. DFT then converged the best path's top and its products, but didn't follow the path between them. A saddle has a negative curvature in DFT along the reacting bonds, and may have soft unstable motions besides. Where none was reached, the top is a structure that springs held, without the springs' energy, which can lie above or below the true saddle. Where the way in has a top too, the values are for the one whose free energy at 500 K is estimated to be higher, and each rate takes whichever is higher by its own method and temperature. A second learned potential also annealed some of the best structures, and its structure is used where DFT found that clearly lower. A lower pose or path, or another reaction altogether, may exist.", "states": "All of these are r²SCAN+rVV10's, unless a key names another method. An atom's number is its place in the cell, and a bonded neighbour is any atom within about 1.3 times the sum of the covalent radii, which at a saddle can be a mere contact. Energies count from the surface before the step, with any arriving gas far away. The dipole is the whole cell's, and is positive where its positive end is on top. The room above a site is the mean distance to the inhibitors' nearest heavy atom from points 1.5, 3 and 4.5 Å above it, each counted up to 6 Å. Positions are those of the precursor and the atoms that hold it, with the vacuum along +z.", "rates": "Rates are by transition-state theory, from each named method's energies on r²SCAN+rVV10's structures, with a value for each temperature. The spread is the range of the methods' logarithms. rev-vdW-DF2 and optB88-vdW are close kin, so their agreement shows little. Gases are ideal, with their translation, rigid rotation, symmetry number and spin. Vibrations from the clean face are r²SCAN+rVV10's harmonic ones for the same sort of state without the inhibitor, so they leave out any entropy that crowding takes. Estimated vibrations come from a rule of ours, which turns a gas's rigid motions into soft vibrations and is fitted to calculated ones, so their prefactors are only typical ones. On 919 calculated states, most of them outside that fit, it misses the free energy's thermal part by 12% on average (about 13-fold in a rate at 280 °C), and by far more with bulky ligands, so it's shifted to match a like calculated state where there is one. Every site is taken to cover 0.2 nm², to match the calculated one, to ignore its neighbours and to trap each molecule that strikes it while it's empty. Desorption follows from that by detailed balance. “At once” marks a constant over kT/h, about 10¹³ s⁻¹, where this theory fails and no spread is given. A reaction's rate is how fast an unreacted site is converted for good, if that were its only reaction. A product can fall back until its by-product leaves, or until a further step uses it up, which is assumed to take a second. Only the time that a site spends unreacted is counted, so a rate can exceed that step's. A reaction with no barrier, whose product lies below the bound molecule, is taken straight from the gas, with no wait as that molecule, so its rate is an upper limit. The rate includes the wait for a molecule, so it can't exceed the collisions, and methods that all reach that limit may still differ on the barrier. Tunnelling, other conformers and a weakly bound molecule's free gliding are left out, so the spread isn't the whole error. These are single steps on an ideal face, and not rates of growth."}, "known_errors": ["This method's transition states missed our check against measurements: r²SCAN+rVV10 put 18 of 19, mostly of small molecules on silicon and metals, lower against the gas than experiments do, and was off by 0.38 eV on average (76% of their mean size, or 3.7 decades in a rate at 250 °C), and rev-vdW-DF2 by 0.30 eV (59%). A second check judged r²SCAN+rVV10's mean errors by pass marks that we fixed beforehand. Its measurements are mostly of small molecules, and its desorptions mostly of weakly bound ones, near 200 K. The 55 free-energy barriers to desorption from metals were 22% off, mostly too high, which passes, but is no better than guessing one value for all (rev-vdW-DF2 was 30% off, mostly too low, and misses). Without Au and Ag r²SCAN+rVV10's error is 32%, which would miss. The 31 on bare oxides and graphite were 18% off, which passes (rev-vdW-DF2 was 29% off, and misses). The 20 prefactors of desorption were 1.5 decades off, mostly too high, which only just passes, but is no better than guessing one value for all. The 16 free-energy barriers to a first reaction on metals were 26% off, mostly too low, which misses (rev-vdW-DF2 was 26% off, mostly too low, and misses). The 14 free-energy barriers to a layer's decomposition on metals were 51% off, mostly too high, which misses, and is no better than guessing one value for all (rev-vdW-DF2 was 50% off, and misses). The worst was four times too high, in a perfect layer that left its fragments no free site, and 3 more layers gave no value. The 10 chances that a precursor reacts at a collision were 4.2 decades off, too high in 8, which misses, and is no better than guessing one value for all (rev-vdW-DF2 was 4.0 decades off, too high in 8, and misses). About half of those references are our estimates from the dose that saturates a face, whereas the calculation is for its best site. The 12 chances that H₂ or CH₄ reacts at a collision with a metal were 1.6 decades off, too high in 12, which passes (rev-vdW-DF2 was 1.0 decades off, too high in 10, and passes). The 43 full layers' densities were 27% off, which misses. On metals the outcome was right for 42 of 43 molecules that react on heating, and 18 of 27 that leave whole, which misses. Another 5 of its slowest cases hadn't ended. No rate was checked for a precursor of Mo, Ru or Hf, on a native oxide, or for any precursor on a layer.", "The layer is one packing in a small periodic cell, on an ideal slab, and a missing molecule repeats in every cell. A real layer has a range of gaps, and boundaries and dirt, and can spread aside to make room. A co-reactant can also change it, as by hydrolysing a silane's remaining ligands. So these numbers don't say whether a real film grows. No barrier in a layer has been checked against a measurement.", "Forty cases on layers were searched again, from another seed and with twice the effort. In r²SCAN+rVV10, 76 bound states moved by 0.06 eV on average (5% of the binding), and three were lower by 0.2 to 0.9 eV. 126 reactions' tops moved by 0.15 eV (13% of their mean distance from the gas's level): 12 were lower by 0.2 to 1.3 eV, and 14 higher by 0.2 to 1.0. So the fastest rate at 250 °C moved over a hundredfold on 17 of 75 faces. Both searches share their potentials and their rules for sites, and can miss the same path.", "Outside the rates, energies are electronic ones, extrapolated to no smearing, with no zero-point, thermal or entropy terms and no spin–orbit coupling. They hold for this slab and coverage, and the slab's size wasn't varied for this case.", "These are calculated steps on ideal slabs, and no forecast of whether or where a film grows, even where the methods agree. A rule that we built on such steps called 22 of 50 published cases of selective deposition rightly (44%), where always saying “no selectivity” gets 25."], "on_the_full_layer": {"the_layer_alone": {"room_above_the_roomiest_site_Å": 2.9, "work_function_eV": 3.36, "dipole_e_Å": 1.52}, "binding": {"value": {"quantity": "adsorption energy of the whole precursor, which is negative where it binds", "eV": {"r²SCAN+rVV10": -1.33, "optB88-vdW": -1.26, "rev-vdW-DF2": -0.99}, "agreement": "The slab's 3 methods with dispersion agree on the sign, and span 0.34 eV, or 26% of r²SCAN+rVV10's value."}, "held_by": "bonding of its Hf to an inhibitor's O and bonding of its Cl to the face's Ru", "shortest_distances_Å": {"its Cl to the face's Ru": 2.5, "its Hf to an inhibitor's O": 2.12}, "height_of_its_Hf_above_the_undisturbed_layer's_highest_heavy_atom_Å": -1.7, "bader_charge_of_the_bound_molecule_e": -0.06}, "reactions": [{"sort": "scission of its Hf–Cl bond", "equation": "HfCl₄ → HfCl₃* + Cl*", "outcome": "DFT converged a saddle, which in the learned potential leads from the whole precursor to the products.", "doubts": ["Some of these results are doubtful; see the notes after them."], "values": [{"quantity": "energy of the saddle, from the layer and the gas apart", "eV": {"r²SCAN+rVV10": -0.62, "optB88-vdW": -0.83, "rev-vdW-DF2": -0.52}, "agreement": "The slab's 3 methods with dispersion agree on the sign, and span 0.31 eV, or 50% of r²SCAN+rVV10's value."}, {"quantity": "barrier, from the bound precursor to the saddle", "eV": {"r²SCAN+rVV10": 0.71, "optB88-vdW": 0.43, "rev-vdW-DF2": 0.47}, "agreement": "The slab's 3 methods with dispersion span 0.28 eV, or 39% of r²SCAN+rVV10's value."}, {"quantity": "that top less the same reaction's on the clean face, each from its own reactants apart, in its own cell and at its own best site, which needn't be the same one", "eV": {"r²SCAN+rVV10": 2.2, "optB88-vdW": 1.42, "rev-vdW-DF2": 1.81}, "agreement": "The slab's 3 methods with dispersion agree on the sign, and span 0.78 eV, or 35% of r²SCAN+rVV10's value."}, {"quantity": "reaction energy with all the products on the surface, from the layer and the gas apart", "eV": {"r²SCAN+rVV10": -1.09, "optB88-vdW": -1.19, "rev-vdW-DF2": -1.02}, "agreement": "The slab's 3 methods with dispersion agree on the sign, and span 0.17 eV, or 16% of r²SCAN+rVV10's value."}], "states": [{"state": "the reaction's top", "energy_eV": -0.62, "lengths_Å": {"Hf157–Cl158": 3.41, "Hf157–Ru97": 4.32, "Cl158–Ru96": 2.5}, "height_of_its_Hf_above_the_undisturbed_layer's_highest_heavy_atom_Å": -1.9, "bonded_neighbours_Å": {"Ru96": "Cl158 2.50, 9 Ru at 2.56 to 2.76", "Ru97": "Cl158 2.48, 9 Ru at 2.57 to 2.77", "Hf157": "O145 2.08, O149 2.18, Cl161 2.31, Cl160 2.35, Cl159 2.38", "Cl158": "Ru97 2.48, Ru96 2.50, Ru76 2.75"}, "bader_charges_e": {"Ru96": 0.09, "Ru97": 0.07, "Hf157": 2.53, "Cl158": -0.57}, "work_function_eV": 4.0, "dipole_e_Å": 0.96}, {"state": "the products on the surface", "energy_eV": -1.09, "lengths_Å": {"Hf157–Cl158": 5.43, "Hf157–Ru97": 5.51, "Cl158–Ru96": 2.45}, "height_of_its_Hf_above_the_undisturbed_layer's_highest_heavy_atom_Å": -1.4, "bonded_neighbours_Å": {"Ru96": "Cl158 2.45, 9 Ru at 2.56 to 2.73", "Ru97": "Cl158 2.56, 9 Ru at 2.57 to 2.78", "Hf157": "O145 1.96, O149 2.22, Cl161 2.33, Cl160 2.35, Cl159 2.37", "Cl158": "Ru96 2.45, Ru76 2.47, Ru97 2.56"}, "bader_charges_e": {"Ru96": 0.09, "Ru97": 0.08, "Hf157": 2.52, "Cl158": -0.51}, "work_function_eV": 4.09, "dipole_e_Å": 0.89}], "notes_on_the_results": {"doubts": ["The search moved inhibitors by up to 2.4 Å across the face, and the energies include that. No barrier to those moves was calculated, so the layer may block more than this shows."]}}, {"sort": "an attack at the inhibitor's own O–H", "equation": "[C₅H₆O₂]H* + HfCl₄ → [C₅H₆O₂]HfCl₃* + HCl", "outcome": "DFT converged a saddle, which in the learned potential leads from the whole precursor to the products. On the way in between the inhibitors, the potential found no hump that lay above both its own top of the reaction and a level 1.1 eV under the gas.", "values": [{"quantity": "energy of the saddle, from the layer and the gas apart", "eV": {"r²SCAN+rVV10": 0.13, "optB88-vdW": 0.04, "rev-vdW-DF2": 0.31}, "agreement": "The slab's 3 methods with dispersion agree on the sign, and span 0.27 eV, or 208% of r²SCAN+rVV10's value."}, {"quantity": "barrier, from the bound precursor to the saddle", "eV": {"r²SCAN+rVV10": 1.46, "optB88-vdW": 1.3, "rev-vdW-DF2": 1.3}, "agreement": "The slab's 3 methods with dispersion span 0.16 eV, or 11% of r²SCAN+rVV10's value."}, {"quantity": "reaction energy with its last product in the gas, from the layer and the gas apart", "eV": {"r²SCAN+rVV10": -0.7, "optB88-vdW": -0.58, "rev-vdW-DF2": -0.48}, "agreement": "The slab's 3 methods with dispersion agree on the sign, and span 0.22 eV, or 31% of r²SCAN+rVV10's value."}], "states": [{"state": "the reaction's top", "energy_eV": 0.13, "lengths_Å": {"H128–Cl158": 1.35, "Hf157–O121": 2.16, "O121–H128": 1.63, "Hf157–Cl158": 2.74}, "height_of_its_Hf_above_the_undisturbed_layer's_highest_heavy_atom_Å": -1.5, "bonded_neighbours_Å": {"O121": "C119 1.30, Hf157 2.16", "H128": "Cl158 1.35", "Hf157": "O117 2.13, O121 2.16, Cl159 2.34, Cl160 2.35, Cl161 2.36, Cl158 2.74", "Cl158": "H128 1.35, Ru99 2.73, Hf157 2.74"}, "bader_charges_e": {"O121": -1.26, "H128": 0.42, "Hf157": 2.53, "Cl158": -0.41}, "work_function_eV": 4.21, "dipole_e_Å": 0.78}, {"state": "the surface without what leaves", "energy_eV": -0.7, "lengths_Å": {"Hf157–O121": 2.1}, "height_of_its_Hf_above_the_undisturbed_layer's_highest_heavy_atom_Å": -2.6, "bonded_neighbours_Å": {"O121": "C119 1.36, Hf157 2.10, Ru100 2.13", "Hf157": "O121 2.10, O117 2.11, Cl161 2.37, Cl159 2.39, Cl160 2.39, Ru99 3.35"}, "bader_charges_e": {"O121": -1.22, "Hf157": 2.46}, "work_function_eV": 4.26, "dipole_e_Å": 0.74}], "notes_on_the_results": {"doubts": ["In the learned potential its products didn't keep the equation's bonds while they lay together on the surface, so only their energy apart is given."]}}, {"sort": "the reaction of a pose as DFT relaxed it", "equation": "HfCl₄ → its products* (Hf–Cl parted)", "outcome": "A pose that the learned potential had reached from the gas, with springs keeping the precursor whole, reacted as DFT relaxed it. No barrier before that pose was searched for.", "doubts": ["Some of these results are doubtful; see the notes after them."], "values": [{"quantity": "reaction energy with all the products on the surface, from the layer and the gas apart", "eV": {"r²SCAN+rVV10": -1.59, "optB88-vdW": -1.36, "rev-vdW-DF2": -1.24}, "agreement": "The slab's 3 methods with dispersion agree on the sign, and span 0.35 eV, or 22% of r²SCAN+rVV10's value."}], "states": [{"state": "the products on the surface", "energy_eV": -1.59, "height_of_its_Hf_above_the_undisturbed_layer's_highest_heavy_atom_Å": -1.4, "bonded_neighbours_Å": {"Hf157": "O145 1.98, O149 2.20, Cl159 2.34, Cl158 2.35, Cl161 2.42, Cl160 2.84"}, "bader_charges_e": {"Hf157": 2.53}, "work_function_eV": 4.39, "dipole_e_Å": 0.61}], "positions_Å": {"the products on the surface": "Ru92 5.36 7.77 12.29; Ru93 2.70 7.80 12.30; Ru97 4.05 10.11 12.29; O145 1.71 6.28 15.37; O149 4.33 5.93 15.42; Hf157 2.96 7.11 16.66; Cl158 1.69 8.93 17.45; Cl159 2.63 5.47 18.30; Cl160 3.74 8.63 14.40; Cl161 5.14 7.83 17.43"}, "notes_on_the_results": {"doubts": ["The search moved inhibitors by up to 1.6 Å across the face, and the energies include that. No barrier to those moves was calculated, so the layer may block more than this shows."]}}], "rates": {"celsius": [150, 250, 350], "gas_pressure_Pa": 10, "log10_collisions_with_a_site_per_second": [4.2, 4.1, 4.1], "the_whole_molecule": {"vibrations": "estimated", "entropy_of_adsorption_J_per_mol_K_at_250_C_and_1_bar": -186, "desorption": {"log10_prefactor_per_second_at_250_C": 17.6, "arrhenius_activation_energy_eV_at_250_C": {"r²SCAN+rVV10": 1.27, "rev-vdW-DF2": 0.93, "optB88-vdW": 1.2}, "log10_rate_constant_per_second": {"r²SCAN+rVV10": [2.5, 5.4, 7.3], "rev-vdW-DF2": [6.5, 8.6, 10.1], "optB88-vdW": [3.3, 6.0, 7.9], "spread": [4.0, 3.2, 2.8]}}, "log10_share_of_sites_taken_if_it_did_not_react": {"r²SCAN+rVV10": [0.0, -1.3, -3.3], "rev-vdW-DF2": [-2.3, -4.5, -6.0], "optB88-vdW": [-0.1, -1.9, -3.8], "spread": [2.3, 3.2, 2.7]}}, "reactions": [{"equation": "HfCl₄ → HfCl₃* + Cl*", "note": "By r²SCAN+rVV10 at 150 °C its product mostly falls back, so its rate rests on the assumed further step, and would be higher if that is quicker.", "vibrations": "from the clean face and estimated", "over_its_transition_state_from_the_bound_molecule": {"log10_prefactor_per_second_at_250_C": 13.1, "log10_rate_constant_per_second": {"r²SCAN+rVV10": [4.1, 5.8, 7.0], "rev-vdW-DF2": [6.9, 8.1, 8.9], "optB88-vdW": [7.4, 8.5, 9.2], "spread": [3.3, 2.7, 2.2]}}, "log10_rate_per_site_per_second_if_it_were_the_only_reaction": {"r²SCAN+rVV10": [-2.8, -3.5, -5.0], "rev-vdW-DF2": [-1.9, -4.1, -5.5], "optB88-vdW": [-0.9, -2.5, -4.2], "spread": [1.9, 1.6, 1.3]}}, {"equation": "[C₅H₆O₂]H* + HfCl₄ → [C₅H₆O₂]HfCl₃* + HCl, where the inhibitor's group is in square brackets", "vibrations": "estimated", "over_its_transition_state_from_the_bound_molecule": {"log10_prefactor_per_second_at_250_C": 13.1, "log10_rate_constant_per_second": {"r²SCAN+rVV10": [-4.1, -0.8, 1.4], "rev-vdW-DF2": [-2.2, 0.7, 2.7], "optB88-vdW": [-2.2, 0.7, 2.7], "spread": [1.9, 1.5, 1.3]}}, "log10_rate_per_site_per_second_if_it_were_the_only_reaction": {"r²SCAN+rVV10": [-4.1, -2.2, -1.9], "rev-vdW-DF2": [-4.6, -3.8, -3.3], "optB88-vdW": [-2.3, -1.3, -1.1], "spread": [2.3, 2.5, 2.2]}}, {"equation": "HfCl₄ → its products* (Hf–Cl parted)", "note": "No barrier was found on the path to its product. By r²SCAN+rVV10 at 250 °C its product mostly falls back, so its rate rests on the assumed further step, and would be higher if that is quicker.", "vibrations": "estimated", "log10_rate_of_first_reaching_its_product_per_site_per_second": {"r²SCAN+rVV10": [4.2, 4.1, 4.1], "rev-vdW-DF2": [4.2, 4.1, 4.1], "optB88-vdW": [4.2, 4.1, 4.1], "spread": [0.0, 0.0, 0.0]}, "log10_rate_per_site_per_second_if_it_were_the_only_reaction": {"r²SCAN+rVV10": [4.1, 1.4, -0.9], "rev-vdW-DF2": [0.7, -1.9, -3.7], "optB88-vdW": [2.1, -0.8, -2.8], "spread": [3.4, 3.3, 2.8]}}]}}, "on_the_layer_with_one_molecule_missing": {"the_layer_alone": {"room_above_the_roomiest_site_Å": 3.1, "work_function_eV": 3.71, "dipole_e_Å": 1.23}, "binding": {"value": {"quantity": "adsorption energy of the whole precursor, which is negative where it binds", "eV": {"r²SCAN+rVV10": -1.59, "optB88-vdW": -1.49, "rev-vdW-DF2": -1.28}, "agreement": "The slab's 3 methods with dispersion agree on the sign, and span 0.31 eV, or 19% of r²SCAN+rVV10's value."}, "held_by": "bonding of its Hf to an inhibitor's O and bonding of its Cl to the face's Ru", "shortest_distances_Å": {"its Cl to the face's Ru": 2.47, "its Hf to an inhibitor's O": 2.09}, "height_of_its_Hf_above_the_undisturbed_layer's_highest_heavy_atom_Å": 1.2, "bader_charge_of_the_bound_molecule_e": -0.05}, "reactions": [{"sort": "scission of its Hf–Cl bond", "equation": "HfCl₄ → HfCl₃* + Cl*", "outcome": "DFT converged a saddle, which in the learned potential leads from the whole precursor to the products. On the way in between the inhibitors, the potential found no hump that lay above both its own top of the reaction and a level 1.1 eV under the gas. That top lies below the bound precursor, so no barrier from there was found.", "values": [{"quantity": "energy of the saddle, from the layer and the gas apart", "eV": {"r²SCAN+rVV10": -1.91, "optB88-vdW": -1.35, "rev-vdW-DF2": -1.4}, "agreement": "The slab's 3 methods with dispersion agree on the sign, and span 0.56 eV, or 29% of r²SCAN+rVV10's value."}, {"quantity": "that top less the same reaction's on the clean face, each from its own reactants apart, in its own cell and at its own best site, which needn't be the same one", "eV": {"r²SCAN+rVV10": 0.91, "optB88-vdW": 0.9, "rev-vdW-DF2": 0.92}, "agreement": "The slab's 3 methods with dispersion agree on the sign, and span 0.02 eV, or 2% of r²SCAN+rVV10's value."}, {"quantity": "reaction energy with all the products on the surface, from the layer and the gas apart", "eV": {"r²SCAN+rVV10": -2.49, "optB88-vdW": -2.05, "rev-vdW-DF2": -2.01}, "agreement": "The slab's 3 methods with dispersion agree on the sign, and span 0.48 eV, or 19% of r²SCAN+rVV10's value."}], "states": [{"state": "the reaction's top", "energy_eV": -1.91, "lengths_Å": {"Hf143–Cl147": 3.09, "Hf143–Ru79": 2.72, "Cl147–Ru85": 3.38}, "height_of_its_Hf_above_the_undisturbed_layer's_highest_heavy_atom_Å": -0.3, "bonded_neighbours_Å": {"Ru79": "9 Ru at 2.58 to 2.73, Hf143 2.72", "Ru85": "9 Ru at 2.54 to 2.72", "Hf143": "O103 2.12, Cl144 2.41, Cl145 2.41, Cl146 2.43, Cl147 3.09, Ru79 2.72, Ru78 3.11, Ru99 3.28", "Cl147": "Ru80 2.49, Ru84 2.49, Hf143 3.09"}, "bader_charges_e": {"Ru79": -0.29, "Ru85": -0.01, "Hf143": 2.25, "Cl147": -0.56}, "work_function_eV": 4.37, "dipole_e_Å": 0.63}, {"state": "the products on the surface", "energy_eV": -2.49, "lengths_Å": {"Hf143–Cl147": 4.88, "Hf143–Ru79": 2.73, "Cl147–Ru85": 2.48}, "height_of_its_Hf_above_the_undisturbed_layer's_highest_heavy_atom_Å": -0.2, "bonded_neighbours_Å": {"Ru79": "9 Ru at 2.59 to 2.69, Hf143 2.73", "Ru85": "Cl147 2.48, 9 Ru at 2.57 to 2.74", "Hf143": "O103 2.09, Cl146 2.36, Cl144 2.39, Cl145 2.47, Ru79 2.73, Ru78 3.22, Ru83 3.46", "Cl147": "Ru80 2.45, Ru85 2.48, Ru76 2.50"}, "bader_charges_e": {"Ru79": -0.41, "Ru85": 0.08, "Hf143": 2.27, "Cl147": -0.51}, "work_function_eV": 4.45, "dipole_e_Å": 0.57}], "positions_Å": {"the reaction's top": "Ru79 4.07 0.80 12.35; Ru80 1.35 0.80 12.31; Ru84 2.71 3.06 12.28; Ru85 -0.01 3.10 12.26; Ru99 5.40 -1.58 12.34; Hf143 4.99 0.45 14.89; Cl144 3.56 -0.20 16.71; Cl145 5.57 2.35 16.23; Cl146 5.47 -1.93 14.78; Cl147 2.27 1.81 14.39"}}], "not_searched": ["No further reaction was searched, since in the learned potential the precursor reacts freely with the face itself."], "rates": {"celsius": [150, 250, 350], "gas_pressure_Pa": 10, "log10_collisions_with_a_site_per_second": [4.2, 4.1, 4.1], "the_whole_molecule": {"vibrations": "estimated", "entropy_of_adsorption_J_per_mol_K_at_250_C_and_1_bar": -186, "desorption": {"log10_prefactor_per_second_at_250_C": 17.6, "arrhenius_activation_energy_eV_at_250_C": {"r²SCAN+rVV10": 1.53, "rev-vdW-DF2": 1.22, "optB88-vdW": 1.43}, "log10_rate_constant_per_second": {"r²SCAN+rVV10": [-0.6, 2.9, 5.2], "rev-vdW-DF2": [3.0, 5.8, 7.7], "optB88-vdW": [0.5, 3.8, 6.0], "spread": [3.6, 2.9, 2.5]}}, "log10_share_of_sites_taken_if_it_did_not_react": {"r²SCAN+rVV10": [0.0, 0.0, -1.2], "rev-vdW-DF2": [0.0, -1.7, -3.6], "optB88-vdW": [0.0, -0.2, -1.9], "spread": [0.0, 1.7, 2.4]}}, "reactions": [{"equation": "HfCl₄ → HfCl₃* + Cl*", "vibrations": "from the clean face and estimated", "over_its_transition_state_from_the_bound_molecule": {"log10_rate_constant_per_second": {"r²SCAN+rVV10": ["at once", "at once", "at once"], "rev-vdW-DF2": ["at once", "at once", "at once"], "optB88-vdW": [10.8, 11.3, 11.6]}}, "log10_reverse_rate_constant_per_second": {"r²SCAN+rVV10": [5.6, 6.9, 7.8], "rev-vdW-DF2": [5.2, 6.6, 7.6], "optB88-vdW": [4.1, 5.7, 6.8], "spread": [1.5, 1.2, 1.0]}, "log10_chance_that_a_colliding_molecule_reacts_before_it_leaves": {"r²SCAN+rVV10": [0.0, 0.0, 0.0], "rev-vdW-DF2": [0.0, 0.0, -1.6], "optB88-vdW": [0.0, 0.0, -1.3], "spread": [0.0, 0.0, 1.6]}, "log10_rate_per_site_per_second": {"r²SCAN+rVV10": [4.2, 4.1, 4.1], "rev-vdW-DF2": [4.2, 4.1, 2.5], "optB88-vdW": [4.2, 4.1, 2.8], "spread": [0.0, 0.0, 1.6]}}]}}, "run_times": ["annealing of the layer with the learned potential PET-MAD and D3(BJ), 2 runs (142 to 156 atoms): 368 to 1,470 s each on 16 vCPUs (AMD EPYC).", "search for the precursor's poses on the layer with the learned potential PET-MAD and D3(BJ), 2 runs (147 to 161 atoms): 506 to 605 s each on 16 vCPUs (AMD EPYC).", "search for the precursor's reaction in the layer with the learned potential PET-MAD and D3(BJ), 3 runs (147 to 161 atoms): 1,306 to 3,524 s each on 16 vCPUs (AMD EPYC, Intel Xeon).", "r²SCAN+rVV10 relaxation of a molecule in the DFT code, with the learned potential PET-MAD choosing the steps, 2 runs (2 to 5 atoms): 15 to 19 s each on 8 vCPUs (AMD EPYC).", "r²SCAN+rVV10 single point of a molecule in the DFT code, with a search for lower electronic states, 2 runs (2 to 5 atoms): 16 to 35 s each on 8 vCPUs (AMD EPYC).", "r²SCAN+rVV10 relaxation, with the learned potential PET-MAD choosing the steps, 13 runs (142 to 161 atoms): 108 to 654 s each on 16 vCPUs (AMD EPYC, Intel Xeon).", "anneals by molecular dynamics, and relaxations with a learned potential, and not DFT, 7 runs (147 to 161 atoms): 78 to 222 s each on one shared H100.", "r²SCAN+rVV10 single point, with a search for lower electronic states, 11 runs (142 to 161 atoms): 1,607 to 6,611 s each on 16 vCPUs (AMD EPYC, Intel Xeon).", "r²SCAN+rVV10 search for a saddle in the DFT code, with the learned potential PET-MAD choosing the steps, 4 runs (147 to 161 atoms): 476 to 1,324 s each on 16 vCPUs (AMD EPYC, Intel Xeon).", "rev-vdW-DF2 single point, with a search for lower electronic states, 11 runs (142 to 161 atoms): 707 to 3,474 s each on 16 vCPUs (AMD EPYC, Intel Xeon).", "optB88-vdW single point, with a search for lower electronic states, 11 runs (142 to 161 atoms): 857 to 2,865 s each on 16 vCPUs (AMD EPYC, Intel Xeon).", "rev-vdW-DF2 single point of a molecule in the DFT code, with a search for lower electronic states, 2 runs (2 to 5 atoms): 15 to 25 s each on 8 vCPUs (AMD EPYC).", "optB88-vdW single point of a molecule in the DFT code, with a search for lower electronic states, 2 runs (2 to 5 atoms): 11 to 25 s each on 8 vCPUs (AMD EPYC)."]}